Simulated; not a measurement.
{"formula": "Ti2PdSi2", "space_group": "P4/mbm", "property": "band gap", "method": {"name": "HSE06, without phonons or spin–orbit coupling", "program": "dft", "known_error": "In our tests HSE06 closed several narrow gaps, of up to 0.3 eV, and an optical one of 0.75 eV. A zero can also be false where the real crystal has a lower symmetry."}, "structure": {"cell": {"a": 6.237, "c": 3.783}, "sites": [["Ti", "4g", 0.1688, 0.6688, 0], ["Pd", "2b", 0, 0, 0.5], ["Si", "4h", 0.3683, 0.8683, 0.5]], "relaxed_in": "r²SCAN", "starting_structure": "a calculated one from the Alexandria database"}, "values": {"band_gap_eV": 0.0}, "ground_state": {"method": "r²SCAN", "program": "dft", "energy_above_hull_meV_per_atom": 33, "band_gap_eV": 0.0, "magnetic_order": "none"}, "run_times": {"this_property": ["HSE06 single point with band energies (10 atoms, 108 k-points, bands at 10 k-points): 21 s on 16 vCPUs (AMD EPYC)."]}}